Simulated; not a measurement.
{"series": "the step X–H + HF → X–F + H₂ (X is the site's own atom), at the dangling bonds in a stack of HfSiO₄ on Si(001)", "what_changes": "the site", "about": "These values are gathered from the members' own records, and the series may have further members that aren't given here. A pair of members is compared in the methods that have both. The methods disagree on it if two put it in opposite orders, each by more than any stated margin, and it's otherwise too close to tell if one is within that margin. Signs are counted likewise. A percentage is null where the mean size is within the margin. Agreement between methods doesn't show that they're right.", "quantities": [{"quantity": "the barrier from the start, in eV", "methods_and_checks": ["Plane-wave PAW DFT, with waves that fade out about a cutoff of 510 eV and end at 561, the one k-point (¼, ¼, ¼) and 0.01 eV of Gaussian smearing. A learned potential proposed each route, and r²SCAN and HSE06 each relaxed its ends and its elastic band, unless a member's note says otherwise. The other hybrids are single points on HSE06's path, and the other functionals on r²SCAN's. Each member has its own lowest route, so the partner atoms can differ, as well as what the series changes. A route has a start and an end. Each is this route's own local minimum, with the reactants or the products side by side, and their lowest form can lie well under it. A site alone was relaxed once from the clean stack's structure, with no search for lower forms. Against 10 measured activation energies of H₂'s reaction with dangling bonds and of the H's loss, with zero-point terms, HSE06 was 0.35 eV off on average (16% of their size). That missed our marks, but beat predicting no change between like cases. The others' mean misses were: HISS 0.36 eV (17%), r²SCAN 0.39 eV (18%). At the Si and Ge of a channel, its barriers counted from H₂ in the gas were on average 0.33 eV too low (21%), and its energies to free an H atom 0.48 eV too high (18%). Some of the measured barriers count from H₂ dissolved in the oxide, which could move that first error by 0.1 eV (6%) either way. Those are all in Si, SiGe, SiC or SiO₂, and no other material's, passivant's or step's energy was checked."], "members": [{"member": "a dangling bond on Si, backed by three Si, at H114, 0.6 Å into the Si from interface 1, the upper (001) face of Si under HfSiO₄", "HSE06": 1.44, "HISS": 1.54, "r²SCAN": 1.3, "r²SCAN+rVV10": 1.29, "RPBE": 1.11}, {"member": "a dangling bond on Si, backed by three Si, at H126, 0.5 Å into the Si from interface 2, the lower (001) face of Si under HfSiO₄", "HSE06": 1.52, "HISS": 1.64, "r²SCAN": 1.43, "r²SCAN+rVV10": 1.44, "RPBE": 1.29}, {"member": "a dangling bond on Si, backed by two Si and one O, at H108, 0.7 Å into the Si from interface 1, the upper (001) face of Si under HfSiO₄", "HSE06": 0.62, "HISS": 0.64, "r²SCAN": 0.48, "r²SCAN+rVV10": 0.46, "RPBE": 0.4}, {"member": "a dangling bond on Si, backed by two Si and one O, at H120, 0.6 Å into the Si from interface 2, the lower (001) face of Si under HfSiO₄", "note": "The two functionals' paths differ, so only the values on HSE06's, whose climbed top is the lower, are given here. In HSE06 and r²SCAN the program warned that an end may lie above its minimum, which would make the barrier from it too low. In HSE06 the path passes a well of at least 0.79 eV, so it is more than one step, and only one of its tops was climbed. In HSE06 the path dips at least 0.35 eV under its start on that side of the top, so the barrier from that dip is higher. In r²SCAN the path passes a well of at least 0.78 eV, so it is more than one step, and only one of its tops was climbed. HSE06's band came to another top than r²SCAN's, with an atom over 0.7 Å away. So their barriers differ by the route as well as by the functional, and the top's vibrations aren't those of HSE06's.", "HSE06": 0.93, "HISS": 1.03}], "agreement": {"margin": 0.05, "all methods": {"on_each_member's_sign": {"agree": 4, "disagree": 0}, "on_each_pair's_order": {"agree": 6, "disagree": 0}}, "HISS against HSE06": {"on_each_member's_sign": {"agree": 4, "disagree": 0}, "on_each_pair's_order": {"agree": 6, "disagree": 0}, "mean_difference": 0.085, "mean_absolute_difference_as_percent_of_the_mean_size": 7.5, "mean_absolute_difference_in_changes_between_members_as_percent_of_their_mean_size": 9.3}, "r²SCAN against HSE06": {"on_each_member's_sign": {"agree": 3, "disagree": 0}, "on_each_pair's_order": {"agree": 3, "disagree": 0}, "mean_difference": -0.123, "mean_absolute_difference_as_percent_of_the_mean_size": 10.3, "mean_absolute_difference_in_changes_between_members_as_percent_of_their_mean_size": 5.6}, "r²SCAN+rVV10 against HSE06": {"on_each_member's_sign": {"agree": 3, "disagree": 0}, "on_each_pair's_order": {"agree": 3, "disagree": 0}, "mean_difference": -0.13, "mean_absolute_difference_as_percent_of_the_mean_size": 10.9, "mean_absolute_difference_in_changes_between_members_as_percent_of_their_mean_size": 8.9}, "RPBE against HSE06": {"on_each_member's_sign": {"agree": 3, "disagree": 0}, "on_each_pair's_order": {"agree": 3, "disagree": 0}, "mean_difference": -0.26, "mean_absolute_difference_as_percent_of_the_mean_size": 21.8, "mean_absolute_difference_in_changes_between_members_as_percent_of_their_mean_size": 12.2}}}, {"quantity": "the reverse barrier, in eV", "methods_and_checks": ["Plane-wave PAW DFT, with waves that fade out about a cutoff of 510 eV and end at 561, the one k-point (¼, ¼, ¼) and 0.01 eV of Gaussian smearing. A learned potential proposed each route, and r²SCAN and HSE06 each relaxed its ends and its elastic band, unless a member's note says otherwise. The other hybrids are single points on HSE06's path, and the other functionals on r²SCAN's. Each member has its own lowest route, so the partner atoms can differ, as well as what the series changes. A route has a start and an end. Each is this route's own local minimum, with the reactants or the products side by side, and their lowest form can lie well under it. A site alone was relaxed once from the clean stack's structure, with no search for lower forms. Against 10 measured activation energies of H₂'s reaction with dangling bonds and of the H's loss, with zero-point terms, HSE06 was 0.35 eV off on average (16% of their size). That missed our marks, but beat predicting no change between like cases. The others' mean misses were: HISS 0.36 eV (17%), r²SCAN 0.39 eV (18%). At the Si and Ge of a channel, its barriers counted from H₂ in the gas were on average 0.33 eV too low (21%), and its energies to free an H atom 0.48 eV too high (18%). Some of the measured barriers count from H₂ dissolved in the oxide, which could move that first error by 0.1 eV (6%) either way. Those are all in Si, SiGe, SiC or SiO₂, and no other material's, passivant's or step's energy was checked."], "members": [{"member": "a dangling bond on Si, backed by three Si, at H114, 0.6 Å into the Si from interface 1, the upper (001) face of Si under HfSiO₄", "HSE06": 1.68, "HISS": 1.8, "r²SCAN": 1.59, "r²SCAN+rVV10": 1.55, "RPBE": 1.39}, {"member": "a dangling bond on Si, backed by three Si, at H126, 0.5 Å into the Si from interface 2, the lower (001) face of Si under HfSiO₄", "HSE06": 1.93, "HISS": 2.09, "r²SCAN": 1.94, "r²SCAN+rVV10": 1.94, "RPBE": 1.75}, {"member": "a dangling bond on Si, backed by two Si and one O, at H108, 0.7 Å into the Si from interface 1, the upper (001) face of Si under HfSiO₄", "HSE06": 1.6, "HISS": 1.67, "r²SCAN": 1.48, "r²SCAN+rVV10": 1.44, "RPBE": 1.45}, {"member": "a dangling bond on Si, backed by two Si and one O, at H120, 0.6 Å into the Si from interface 2, the lower (001) face of Si under HfSiO₄", "note": "The two functionals' paths differ, so only the values on HSE06's, whose climbed top is the lower, are given here. In HSE06 and r²SCAN the program warned that an end may lie above its minimum, which would make the barrier from it too low. In HSE06 the path passes a well of at least 0.79 eV, so it is more than one step, and only one of its tops was climbed. In HSE06 the path dips at least 0.35 eV under its start on that side of the top, so the barrier from that dip is higher. In r²SCAN the path passes a well of at least 0.78 eV, so it is more than one step, and only one of its tops was climbed. HSE06's band came to another top than r²SCAN's, with an atom over 0.7 Å away. So their barriers differ by the route as well as by the functional, and the top's vibrations aren't those of HSE06's.", "HSE06": 1.63, "HISS": 1.8}], "agreement": {"margin": 0.05, "all methods": {"on_each_member's_sign": {"agree": 4, "disagree": 0}, "on_each_pair's_order": {"agree": 3, "disagree": 1, "too_close_to_tell": 2}}, "HISS against HSE06": {"on_each_member's_sign": {"agree": 4, "disagree": 0}, "on_each_pair's_order": {"agree": 4, "disagree": 0, "too_close_to_tell": 2}, "mean_difference": 0.13, "mean_absolute_difference_as_percent_of_the_mean_size": 7.6, "mean_absolute_difference_in_changes_between_members_as_percent_of_their_mean_size": 32.7}, "r²SCAN against HSE06": {"on_each_member's_sign": {"agree": 3, "disagree": 0}, "on_each_pair's_order": {"agree": 3, "disagree": 0}, "mean_difference": -0.0667, "mean_absolute_difference_as_percent_of_the_mean_size": 4.2, "mean_absolute_difference_in_changes_between_members_as_percent_of_their_mean_size": 39.4}, "r²SCAN+rVV10 against HSE06": {"on_each_member's_sign": {"agree": 3, "disagree": 0}, "on_each_pair's_order": {"agree": 3, "disagree": 0}, "mean_difference": -0.0933, "mean_absolute_difference_as_percent_of_the_mean_size": 5.8, "mean_absolute_difference_in_changes_between_members_as_percent_of_their_mean_size": 51.5}, "RPBE against HSE06": {"on_each_member's_sign": {"agree": 3, "disagree": 0}, "on_each_pair's_order": {"agree": 2, "disagree": 1}, "mean_difference": -0.207, "mean_absolute_difference_as_percent_of_the_mean_size": 11.9, "mean_absolute_difference_in_changes_between_members_as_percent_of_their_mean_size": 42.4}}}, {"quantity": "the reaction energy, in eV", "methods_and_checks": ["Plane-wave PAW DFT, with waves that fade out about a cutoff of 510 eV and end at 561, the one k-point (¼, ¼, ¼) and 0.01 eV of Gaussian smearing. A learned potential proposed each route, and r²SCAN and HSE06 each relaxed its ends and its elastic band, unless a member's note says otherwise. The other hybrids are single points on HSE06's path, and the other functionals on r²SCAN's. Each member has its own lowest route, so the partner atoms can differ, as well as what the series changes. A route has a start and an end. Each is this route's own local minimum, with the reactants or the products side by side, and their lowest form can lie well under it. A site alone was relaxed once from the clean stack's structure, with no search for lower forms. Against 10 measured activation energies of H₂'s reaction with dangling bonds and of the H's loss, with zero-point terms, HSE06 was 0.35 eV off on average (16% of their size). That missed our marks, but beat predicting no change between like cases. The others' mean misses were: HISS 0.36 eV (17%), r²SCAN 0.39 eV (18%). At the Si and Ge of a channel, its barriers counted from H₂ in the gas were on average 0.33 eV too low (21%), and its energies to free an H atom 0.48 eV too high (18%). Some of the measured barriers count from H₂ dissolved in the oxide, which could move that first error by 0.1 eV (6%) either way. Those are all in Si, SiGe, SiC or SiO₂, and no other material's, passivant's or step's energy was checked."], "members": [{"member": "a dangling bond on Si, backed by three Si, at H114, 0.6 Å into the Si from interface 1, the upper (001) face of Si under HfSiO₄", "HSE06": -0.24, "HISS": -0.26, "r²SCAN": -0.29, "r²SCAN+rVV10": -0.26, "RPBE": -0.28}, {"member": "a dangling bond on Si, backed by three Si, at H126, 0.5 Å into the Si from interface 2, the lower (001) face of Si under HfSiO₄", "HSE06": -0.41, "HISS": -0.44, "r²SCAN": -0.51, "r²SCAN+rVV10": -0.5, "RPBE": -0.46}, {"member": "a dangling bond on Si, backed by two Si and one O, at H108, 0.7 Å into the Si from interface 1, the upper (001) face of Si under HfSiO₄", "HSE06": -0.99, "HISS": -1.04, "r²SCAN": -1.0, "r²SCAN+rVV10": -0.98, "RPBE": -1.05}, {"member": "a dangling bond on Si, backed by two Si and one O, at H120, 0.6 Å into the Si from interface 2, the lower (001) face of Si under HfSiO₄", "note": "In HSE06 and r²SCAN the program warned that an end may lie above its minimum, which would make the barrier from it too low. In HSE06 the path passes a well of at least 0.79 eV, so it is more than one step, and only one of its tops was climbed. In HSE06 the path dips at least 0.35 eV under its start on that side of the top, so the barrier from that dip is higher. In r²SCAN the path passes a well of at least 0.78 eV, so it is more than one step, and only one of its tops was climbed. HSE06's band came to another top than r²SCAN's, with an atom over 0.7 Å away. So their barriers differ by the route as well as by the functional, and the top's vibrations aren't those of HSE06's.", "HSE06": -0.71, "HISS": -0.77, "r²SCAN": -0.79, "r²SCAN+rVV10": -0.78, "RPBE": -0.66}], "agreement": {"margin": 0.05, "all methods": {"on_each_member's_sign": {"agree": 4, "disagree": 0}, "on_each_pair's_order": {"agree": 6, "disagree": 0}}, "HISS against HSE06": {"on_each_member's_sign": {"agree": 4, "disagree": 0}, "on_each_pair's_order": {"agree": 6, "disagree": 0}, "mean_difference": -0.04, "mean_absolute_difference_as_percent_of_the_mean_size": 6.8, "mean_absolute_difference_in_changes_between_members_as_percent_of_their_mean_size": 5.5}, "r²SCAN against HSE06": {"on_each_member's_sign": {"agree": 4, "disagree": 0}, "on_each_pair's_order": {"agree": 6, "disagree": 0}, "mean_difference": -0.06, "mean_absolute_difference_as_percent_of_the_mean_size": 10.2, "mean_absolute_difference_in_changes_between_members_as_percent_of_their_mean_size": 11.8}, "r²SCAN+rVV10 against HSE06": {"on_each_member's_sign": {"agree": 4, "disagree": 0}, "on_each_pair's_order": {"agree": 6, "disagree": 0}, "mean_difference": -0.0425, "mean_absolute_difference_as_percent_of_the_mean_size": 8.1, "mean_absolute_difference_in_changes_between_members_as_percent_of_their_mean_size": 13.7}, "RPBE against HSE06": {"on_each_member's_sign": {"agree": 4, "disagree": 0}, "on_each_pair's_order": {"agree": 6, "disagree": 0}, "mean_difference": -0.025, "mean_absolute_difference_as_percent_of_the_mean_size": 8.5, "mean_absolute_difference_in_changes_between_members_as_percent_of_their_mean_size": 13.3}}}, {"quantity": "the top's height over the separated reactants, with the site neutral, any molecule in the gas and any carrier at the band edge of Si, in eV", "methods_and_checks": ["Plane-wave PAW DFT, with waves that fade out about a cutoff of 510 eV and end at 561, the one k-point (¼, ¼, ¼) and 0.01 eV of Gaussian smearing. A learned potential proposed each route, and r²SCAN and HSE06 each relaxed its ends and its elastic band, unless a member's note says otherwise. The other hybrids are single points on HSE06's path, and the other functionals on r²SCAN's. Each member has its own lowest route, so the partner atoms can differ, as well as what the series changes. A route has a start and an end. Each is this route's own local minimum, with the reactants or the products side by side, and their lowest form can lie well under it. A site alone was relaxed once from the clean stack's structure, with no search for lower forms. Against 10 measured activation energies of H₂'s reaction with dangling bonds and of the H's loss, with zero-point terms, HSE06 was 0.35 eV off on average (16% of their size). That missed our marks, but beat predicting no change between like cases. The others' mean misses were: HISS 0.36 eV (17%), r²SCAN 0.39 eV (18%). At the Si and Ge of a channel, its barriers counted from H₂ in the gas were on average 0.33 eV too low (21%), and its energies to free an H atom 0.48 eV too high (18%). Some of the measured barriers count from H₂ dissolved in the oxide, which could move that first error by 0.1 eV (6%) either way. Those are all in Si, SiGe, SiC or SiO₂, and no other material's, passivant's or step's energy was checked."], "members": [{"member": "a dangling bond on Si, backed by three Si, at H114, 0.6 Å into the Si from interface 1, the upper (001) face of Si under HfSiO₄", "HSE06": 1.27, "HISS": 1.3, "r²SCAN": 0.9, "r²SCAN+rVV10": 0.71, "RPBE": 1.3}, {"member": "a dangling bond on Si, backed by three Si, at H126, 0.5 Å into the Si from interface 2, the lower (001) face of Si under HfSiO₄", "HSE06": 1.37, "HISS": 1.45, "r²SCAN": 1.11, "r²SCAN+rVV10": 0.96, "RPBE": 1.45}, {"member": "a dangling bond on Si, backed by two Si and one O, at H108, 0.7 Å into the Si from interface 1, the upper (001) face of Si under HfSiO₄", "HSE06": 0.86, "HISS": 0.84, "r²SCAN": 0.47, "r²SCAN+rVV10": 0.27, "RPBE": 1.07}, {"member": "a dangling bond on Si, backed by two Si and one O, at H120, 0.6 Å into the Si from interface 2, the lower (001) face of Si under HfSiO₄", "note": "The two functionals' paths differ, so only the values on HSE06's, whose climbed top is the lower, are given here. In HSE06 and r²SCAN the program warned that an end may lie above its minimum, which would make the barrier from it too low. In HSE06 the path passes a well of at least 0.79 eV, so it is more than one step, and only one of its tops was climbed. In HSE06 the path dips at least 0.35 eV under its start on that side of the top, so the barrier from that dip is higher. In r²SCAN the path passes a well of at least 0.78 eV, so it is more than one step, and only one of its tops was climbed. HSE06's band came to another top than r²SCAN's, with an atom over 0.7 Å away. So their barriers differ by the route as well as by the functional, and the top's vibrations aren't those of HSE06's.", "HSE06": 0.84, "HISS": 0.9}], "agreement": {"margin": 0.05, "all methods": {"on_each_member's_sign": {"agree": 4, "disagree": 0}, "on_each_pair's_order": {"agree": 5, "disagree": 0, "too_close_to_tell": 1}}, "HISS against HSE06": {"on_each_member's_sign": {"agree": 4, "disagree": 0}, "on_each_pair's_order": {"agree": 5, "disagree": 0, "too_close_to_tell": 1}, "mean_difference": 0.0375, "mean_absolute_difference_as_percent_of_the_mean_size": 4.4, "mean_absolute_difference_in_changes_between_members_as_percent_of_their_mean_size": 16.5}, "r²SCAN against HSE06": {"on_each_member's_sign": {"agree": 3, "disagree": 0}, "on_each_pair's_order": {"agree": 3, "disagree": 0}, "mean_difference": -0.34, "mean_absolute_difference_as_percent_of_the_mean_size": 29.1, "mean_absolute_difference_in_changes_between_members_as_percent_of_their_mean_size": 25.5}, "r²SCAN+rVV10 against HSE06": {"on_each_member's_sign": {"agree": 3, "disagree": 0}, "on_each_pair's_order": {"agree": 3, "disagree": 0}, "mean_difference": -0.52, "mean_absolute_difference_as_percent_of_the_mean_size": 44.6, "mean_absolute_difference_in_changes_between_members_as_percent_of_their_mean_size": 35.3}, "RPBE against HSE06": {"on_each_member's_sign": {"agree": 3, "disagree": 0}, "on_each_pair's_order": {"agree": 3, "disagree": 0}, "mean_difference": 0.107, "mean_absolute_difference_as_percent_of_the_mean_size": 9.1, "mean_absolute_difference_in_changes_between_members_as_percent_of_their_mean_size": 35.3}}}, {"quantity": "the reaction energy between the separated reactants and products, in eV", "methods_and_checks": ["Plane-wave PAW DFT, with waves that fade out about a cutoff of 510 eV and end at 561, the one k-point (¼, ¼, ¼) and 0.01 eV of Gaussian smearing. A learned potential proposed each route, and r²SCAN and HSE06 each relaxed its ends and its elastic band, unless a member's note says otherwise. The other hybrids are single points on HSE06's path, and the other functionals on r²SCAN's. Each member has its own lowest route, so the partner atoms can differ, as well as what the series changes. A route has a start and an end. Each is this route's own local minimum, with the reactants or the products side by side, and their lowest form can lie well under it. A site alone was relaxed once from the clean stack's structure, with no search for lower forms. Against 10 measured activation energies of H₂'s reaction with dangling bonds and of the H's loss, with zero-point terms, HSE06 was 0.35 eV off on average (16% of their size). That missed our marks, but beat predicting no change between like cases. The others' mean misses were: HISS 0.36 eV (17%), r²SCAN 0.39 eV (18%). At the Si and Ge of a channel, its barriers counted from H₂ in the gas were on average 0.33 eV too low (21%), and its energies to free an H atom 0.48 eV too high (18%). Some of the measured barriers count from H₂ dissolved in the oxide, which could move that first error by 0.1 eV (6%) either way. Those are all in Si, SiGe, SiC or SiO₂, and no other material's, passivant's or step's energy was checked."], "members": [{"member": "a dangling bond on Si, backed by three Si, at H114, 0.6 Å into the Si from interface 1, the upper (001) face of Si under HfSiO₄", "HSE06": -0.64, "HISS": -0.68, "r²SCAN": -0.83, "r²SCAN+rVV10": -0.88, "RPBE": -0.57}, {"member": "a dangling bond on Si, backed by three Si, at H126, 0.5 Å into the Si from interface 2, the lower (001) face of Si under HfSiO₄", "HSE06": -0.78, "HISS": -0.82, "r²SCAN": -0.98, "r²SCAN+rVV10": -1.02, "RPBE": -0.78}, {"member": "a dangling bond on Si, backed by two Si and one O, at H108, 0.7 Å into the Si from interface 1, the upper (001) face of Si under HfSiO₄", "HSE06": -1.07, "HISS": -1.12, "r²SCAN": -1.27, "r²SCAN+rVV10": -1.32, "RPBE": -0.98}, {"member": "a dangling bond on Si, backed by two Si and one O, at H120, 0.6 Å into the Si from interface 2, the lower (001) face of Si under HfSiO₄", "note": "In HSE06 and r²SCAN the program warned that an end may lie above its minimum, which would make the barrier from it too low. In HSE06 the path passes a well of at least 0.79 eV, so it is more than one step, and only one of its tops was climbed. In HSE06 the path dips at least 0.35 eV under its start on that side of the top, so the barrier from that dip is higher. In r²SCAN the path passes a well of at least 0.78 eV, so it is more than one step, and only one of its tops was climbed. HSE06's band came to another top than r²SCAN's, with an atom over 0.7 Å away. So their barriers differ by the route as well as by the functional, and the top's vibrations aren't those of HSE06's.", "HSE06": -1.05, "HISS": -1.11, "r²SCAN": -1.26, "r²SCAN+rVV10": -1.31, "RPBE": -0.92}], "agreement": {"margin": 0.05, "all methods": {"on_each_member's_sign": {"agree": 4, "disagree": 0}, "on_each_pair's_order": {"agree": 5, "disagree": 0, "too_close_to_tell": 1}}, "HISS against HSE06": {"on_each_member's_sign": {"agree": 4, "disagree": 0}, "on_each_pair's_order": {"agree": 5, "disagree": 0, "too_close_to_tell": 1}, "mean_difference": -0.0475, "mean_absolute_difference_as_percent_of_the_mean_size": 5.4, "mean_absolute_difference_in_changes_between_members_as_percent_of_their_mean_size": 4.5}, "r²SCAN against HSE06": {"on_each_member's_sign": {"agree": 4, "disagree": 0}, "on_each_pair's_order": {"agree": 5, "disagree": 0, "too_close_to_tell": 1}, "mean_difference": -0.2, "mean_absolute_difference_as_percent_of_the_mean_size": 22.6, "mean_absolute_difference_in_changes_between_members_as_percent_of_their_mean_size": 3.8}, "r²SCAN+rVV10 against HSE06": {"on_each_member's_sign": {"agree": 4, "disagree": 0}, "on_each_pair's_order": {"agree": 5, "disagree": 0, "too_close_to_tell": 1}, "mean_difference": -0.247, "mean_absolute_difference_as_percent_of_the_mean_size": 28.0, "mean_absolute_difference_in_changes_between_members_as_percent_of_their_mean_size": 4.5}, "RPBE against HSE06": {"on_each_member's_sign": {"agree": 4, "disagree": 0}, "on_each_pair's_order": {"agree": 5, "disagree": 0, "too_close_to_tell": 1}, "mean_difference": 0.0725, "mean_absolute_difference_as_percent_of_the_mean_size": 8.2, "mean_absolute_difference_in_changes_between_members_as_percent_of_their_mean_size": 26.3}}}]}